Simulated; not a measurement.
{"formula": "SrTiO3", "space_group": "Pm-3m", "property": "a dopant's or impurity's charge states, levels and formation energy", "of": {"defect": "interstitial Ta"}, "series": ["Guests between the atoms in SrTiO3 (Pm-3m)", "Ta between the atoms in different crystals"], "results": {"r²SCAN": {"method": {"name": "r²SCAN supercell at one k-point, searched from several starting structures in PBEsol, with more supplied afterwards, corrected for its size, and set against HSE06's band edges, with the energies of the states that are stable or nearly so from a larger supercell of 130 atoms", "program": "VASP 6.6.1 for the supercells and the alignment of the band edges, and our DFT code for the host's permittivities, gap in HSE06 and competing phases, with our own scripts for the search, the relaxations and the size correction", "known_error": "As it's run here, against 10 measured levels of interstitials (all in Si or Ge), this method was 0.08 eV off on average, or 7% of the gap (18% at worst), where guessing mid-gap is 27% off. Any that it didn't find in the gap (2) count as at its edge. That passed our mark. As it's run here, against 33 measured levels of 4d and 5d metals on a site (21 in Si or Ge), this method was 0.18 eV off on average, or 14% of the gap (35% at worst), and mostly too high, where guessing mid-gap is 26% off. Any that it didn't find in the gap (5) count as at its edge. That passed our mark. The tests of the method as it's run here weren't blind: the calculation, and our rules for which values count, were refined after results on those cases had been seen, though nothing was fitted to them. Formation energies were checked only for 8 interstitial 3d metals in Si, and were 0.43 eV (16%) from measured ones on average, and mostly too low.", "formation_energies": "They are VASP's, all lowered by 0.39 eV, which is our DFT code's difference from it on single points at a charge of +5, each with its own elements. That is because VASP's PAW files here are lighter. The codes' difference can change with the guest's valence and bonds, so at another charge most of that shift may not apply."}, "values": {"host_band_gap_in_HSE06_eV": 3.33, "stable_charges": [5, 4, 3], "further_charges_may_be_stable": true, "transition_levels": [{"charges": "+5/+4", "above_valence_band_eV": 2.89, "below_conduction_band_eV": 0.44}, {"charges": "+4/+3", "above_valence_band_eV": null, "below_conduction_band_eV": null}], "formation_energy_with_fermi_level_at_valence_band_top_eV": {"+5": -11.07, "+4": -8.17, "+3": null}, "formation_energy_with_fermi_level_in_mid_gap_eV": -2.74, "growth_for_these_energies": {"favours_the_defect": "most", "chemical_potentials_from_elements_at_0_K_eV": {"Ta": 0.0}, "in_equilibrium_with": ["elemental Ta"]}, "unpaired_electrons": {"+5": 0, "+4": 1}}, "bader_charges": {"method": "Bader's partition of r²SCAN's density in our DFT code, on VASP's structures and spins, in units of e. They are usually much smaller than formal charges.", "by_the_cell's_charge": {"+5": {"guest": 3.02, "nearest_neighbours": [{"element": "O", "count": 6, "mean_charge": -1.31, "in_the_perfect_crystal": -1.32}]}, "+4": {"guest": 3.01, "nearest_neighbours": [{"element": "O", "count": 6, "mean_charge": -1.32, "in_the_perfect_crystal": -1.32}]}}}, "second_code": {"method": "Our DFT code repeated the stable states in r²SCAN as single points on VASP's structures and spins, with its own PAW files and its own energies of the elements. It then searched each for a lower electronic state, with the spin free and the atoms held. The structures, the band edges, any change in a larger supercell and any hydrogen-like estimate are taken from the first calculation, so those aren't checked.", "levels_above_valence_band": {"(+5/+4)": {"VASP_eV": 2.89, "dft_eV": 2.98, "difference_as_percent_of_the_gap": 2.6}}, "formation_energy_from_the_elements_in_mid_gap": {"dft_eV": -2.74, "difference_as_percent": -16.4}, "search_by_charge": {"+5": "It found no state more than 0.05 eV lower.", "+4": "It found no state more than 0.05 eV lower."}}}, "HSE06": {"method": {"name": "HSE06 supercell at one k-point, with the atoms relaxed from where r²SCAN left them after a search in PBEsol, and from the structures that were supplied afterwards, and corrected for its size, with r²SCAN's changes of energy in a larger supercell of 130 atoms", "program": "Our DFT code, after the semilocal runs in VASP 6.6.1, with our own scripts for the search, the relaxations and the size correction", "known_error": "As it's run here, against 9 measured levels of interstitials (all in Si or Ge), this method was 0.13 eV off on average, or 12% of the gap (28% at worst), where guessing mid-gap is 26% off. Any that it didn't find in the gap (2) count as at its edge. That missed our pass mark, since it lacked over a fifth of the levels. It gave no value for 1 more. As it's run here, against 33 measured levels of 4d and 5d metals on a site (21 in Si or Ge), this method was 0.12 eV off on average, or 10% of the gap (32% at worst), and mostly too high, where guessing mid-gap is 26% off. Any that it didn't find in the gap (6) count as at its edge. That passed our mark. The tests of the method as it's run here weren't blind: the calculation, and our rules for which values count, were refined after results on those cases had been seen, though nothing was fitted to them."}, "values": {"host_band_gap_eV": 3.33, "stable_charges": null, "transition_levels": [{"charges": "+5/+4", "above_valence_band_eV": 2.52, "below_conduction_band_eV": 0.81}, {"charges": "+4/+3", "above_valence_band_eV": 3.31, "below_conduction_band_eV": 0.02, "doubt": "One of its states may have a widely spread carrier, so it is less sure"}, {"charges": "+3/+2", "above_valence_band_eV": null, "below_conduction_band_eV": null}, {"charges": "+2/+1", "above_valence_band_eV": null, "below_conduction_band_eV": null}, {"charges": "+1/0", "above_valence_band_eV": null, "below_conduction_band_eV": null}]}}, "DD-RSH-CAM": {"method": {"name": "DD-RSH-CAM supercell at one k-point, with the atoms relaxed from where r²SCAN left them after a search in PBEsol, and from the structures that were supplied afterwards, and corrected for its size, with r²SCAN's changes of energy in a larger supercell of 130 atoms", "program": "Our DFT code, after the semilocal runs in VASP 6.6.1, with our own scripts for the search, the relaxations and the size correction", "known_error": "As it's run here, against 9 measured levels of interstitials (all in Si or Ge), this method was 0.23 eV off on average, or 20% of the gap (54% at worst), and mostly too high, where guessing mid-gap is 26% off. Any that it didn't find in the gap (2) count as at its edge. That missed our pass mark, since it lacked over a fifth of the levels. It gave no value for 1 more. As it's run here, against 31 measured levels of 4d and 5d metals on a site (21 in Si or Ge), this method was 0.17 eV off on average, or 13% of the gap (32% at worst), and mostly too high, where guessing mid-gap is 25% off. Any that it didn't find in the gap (6) count as at its edge. That passed our mark. It gave no value for 2 more. The tests of the method as it's run here weren't blind: the calculation, and our rules for which values count, were refined after results on those cases had been seen, though nothing was fitted to them."}, "values": {"host_band_gap_eV": 4.27, "stable_charges": null, "transition_levels": [{"charges": "+5/+4", "above_valence_band_eV": 3.02, "below_conduction_band_eV": 1.25}, {"charges": "+4/+3", "above_valence_band_eV": 3.82, "below_conduction_band_eV": 0.45, "doubt": "One of its states may have a widely spread carrier, so it is less sure"}, {"charges": "+3/+2", "above_valence_band_eV": null, "below_conduction_band_eV": null}, {"charges": "+2/+1", "above_valence_band_eV": null, "below_conduction_band_eV": null}, {"charges": "+1/0", "above_valence_band_eV": null, "below_conduction_band_eV": null}]}}}, "formation_energy_from_the_elements_in_mid_gap": {"about": "The guest comes from its element at 0 K, and any atom that it replaces returns to its own, so no compound limits their chemical potentials. The Fermi level is in the middle of HSE06's gap, and each method has its own lowest charge there. The elements have r²SCAN's structures and magnetic orders in each method, but for weak moments and moves worth under 0.05 eV, and any change that r²SCAN found in a larger supercell is added in each. Unless it's noted otherwise, the r²SCAN and rev-vdW-DF2 values are VASP's, shifted by our DFT code's difference from it on single points in r²SCAN. The HSE06 value comes from the same code and supercells as its levels, with no dispersion forces. The rev-vdW-DF2 value comes from single points in VASP on r²SCAN's structures and spins, at each charge within 0.5 eV of the lowest in r²SCAN. HSE06's and rev-vdW-DF2's formation energies haven't been checked against measurements. The shift of VASP's values is 0.39 eV downwards.", "r²SCAN": {"program": "VASP, shifted towards our DFT code", "charge": 5, "energy_eV": -2.74}, "HSE06": {"no_value": "It isn't settled in this method."}, "rev-vdW-DF2": {"program": "VASP, shifted towards our DFT code", "charge": 5, "energy_eV": -2.3}, "agreement": {"on_the_sign": "they agree", "spread_eV": 0.44, "spread_as_percent_of_the_mean_size": 17}}, "explaining_quantities": {"about": "These are for the first supercell, and the charges that came out stable, except those whose energy is only an estimate. Each functional relaxes from the last one's structure, and stops once it's predicted to gain under 8 meV more (16 in r²SCAN, after its first step), so distances may be a few hundredths of an Å off its own minimum, or still the last one's. One k-point can split bonds that should be equal, by as much as 6% for a soft centre in a narrow gap, and so a splitting of that size doesn't show a real distortion. A guest's move off its site may be false too. Orbitals are Kohn–Sham ones at the supercell's one k-point, which misses the band edges, and count from that functional's own valence-band top with no correction for the cell's charge, so they aren't transition levels. The nearest atoms needn't all be bonded.", "host_band_edges_on_r²SCAN's_structure_with_the_mean_potentials_aligned": {"r²SCAN": {"valence_band_top_eV": 0.0, "conduction_band_bottom_eV": 2.24}, "HSE06": {"valence_band_top_eV": -0.7, "conduction_band_bottom_eV": 2.63}}, "r²SCAN": {"moments_and_shares": "within VASP's atomic spheres", "by_charge": {"+5": {"no_atom_moved_in_this_functional": true, "nearest_atoms_Å": {"O": [1.93, 1.95, 1.96, 1.98, 1.99, 2.11]}, "largest_move_of_a_host_atom_Å": 3.79, "the_cell's_moment_μB": 0, "highest_filled_orbital": {"eV": -0.33, "percent_on_the_guest": 0}, "lowest_empty_orbital": {"eV": 2.56, "percent_on_the_guest": 2}}, "+4": {"nearest_atoms_Å": {"O": [1.95, 1.95, 1.96, 1.97, 1.99, 2.08]}, "largest_move_of_a_host_atom_Å": 3.85, "the_cell's_moment_μB": 1, "moment_on_the_guest_μB": 0.01, "highest_filled_orbital": {"eV": 1.81, "percent_on_the_guest": 1}, "lowest_empty_orbital": {"eV": 2.53, "percent_on_the_guest": 2}}}}, "HSE06": {"moments_and_shares": "Hirshfeld's and Voronoi's, in our DFT code", "by_charge": {"+5": {"is_settled": false, "nearest_atoms_Å": {"O": [1.93, 1.95, 1.96, 1.98, 1.99, 2.11]}, "largest_move_of_a_host_atom_Å": 3.79, "the_cell's_moment_μB": 0, "highest_filled_orbital": {"eV": -0.44, "percent_on_the_guest": 0}, "lowest_empty_orbital": {"eV": 3.67, "percent_on_the_guest": 2}}, "+4": {"is_settled": false, "nearest_atoms_Å": {"O": [1.94, 1.95, 1.95, 1.97, 1.98, 2.08]}, "largest_move_of_a_host_atom_Å": 3.85, "the_cell's_moment_μB": 1, "moment_on_the_guest_μB": 0.01, "highest_filled_orbital": {"eV": 1.93, "percent_on_the_guest": 0}, "lowest_empty_orbital": {"eV": 3.67, "percent_on_the_guest": 2}}, "+3": {"is_settled": false, "nearest_atoms_Å": {"O": [1.95, 1.95, 1.97, 1.97, 1.97, 2.06]}, "largest_move_of_a_host_atom_Å": 3.88, "the_cell's_moment_μB": 0, "highest_filled_orbital": {"eV": 2.35, "percent_on_the_guest": 0}, "lowest_empty_orbital": {"eV": 3.69, "percent_on_the_guest": 2}}}}, "DD-RSH-CAM": {"moments_and_shares": "Hirshfeld's and Voronoi's, in our DFT code", "by_charge": {"+5": {"is_settled": false, "nearest_atoms_Å": {"O": [1.92, 1.95, 1.95, 1.98, 1.98, 2.12]}, "largest_move_of_a_host_atom_Å": 3.78, "the_cell's_moment_μB": 0, "highest_filled_orbital": {"eV": -0.44, "percent_on_the_guest": 0}, "lowest_empty_orbital": {"eV": 4.6, "percent_on_the_guest": 3}}, "+4": {"is_settled": false, "nearest_atoms_Å": {"O": [1.94, 1.95, 1.95, 1.97, 1.98, 2.09]}, "largest_move_of_a_host_atom_Å": 3.84, "the_cell's_moment_μB": 1, "moment_on_the_guest_μB": 0.01, "highest_filled_orbital": {"eV": 2.02, "percent_on_the_guest": 0}, "lowest_empty_orbital": {"eV": 4.62, "percent_on_the_guest": 2}}, "+3": {"is_settled": false, "nearest_atoms_Å": {"O": [1.94, 1.95, 1.96, 1.97, 1.98, 2.05]}, "largest_move_of_a_host_atom_Å": 3.78, "the_cell's_moment_μB": 0, "highest_filled_orbital": {"eV": 1.93, "percent_on_the_guest": 0}, "lowest_empty_orbital": {"eV": 4.58, "percent_on_the_guest": 2}}}}}, "structure": {"host": {"relaxed_in": "r²SCAN", "relaxed_by": "our DFT code", "cell": {"a": 3.907}, "sites": [["Sr", "1a", 0, 0, 0], ["Ti", "1b", 0.5, 0.5, 0.5], ["O", "3c", 0, 0.5, 0.5]], "starting_structure": "a measured one from the Crystallography Open Database"}, "defect_in_r²SCAN": {"supercell_vectors_Å": [[3.907, 7.813, 3.907], [3.907, 3.907, -7.813], [-3.907, 7.813, -3.907]], "the_16_nearest_atoms_from_the_guest_by_charge_Å": {"+5": [["O", -0.21, 0.01, -1.92], ["O", 1.94, 0.12, -0.22], ["O", -1.93, -0.07, 0.33], ["O", 0.09, -1.97, 0.05], ["O", -0.08, 1.99, 0.02], ["O", 0.48, 0.02, 2.05], ["Sr", 1.88, 1.94, -1.98], ["Sr", -1.9, -1.99, -1.93], ["Sr", -1.95, 2.0, -1.91], ["Sr", 1.94, -1.97, -1.96], ["Sr", 1.91, -2.14, 1.91], ["Sr", -2.0, 2.02, 1.96], ["Sr", 1.95, 2.48, 1.43], ["Sr", -2.03, -2.04, 1.95], ["Ti", 1.96, 0.77, 3.13], ["Ti", 3.86, -0.01, -0.03]], "+4": [["O", 1.93, 0.13, -0.25], ["O", -0.22, 0.01, -1.94], ["O", -1.93, -0.09, 0.32], ["O", 0.1, -1.97, 0.02], ["O", -0.11, 1.99, 0.0], ["O", 0.49, 0.03, 2.02], ["Sr", 1.89, 1.95, -2.02], ["Sr", -1.92, -1.97, -1.97], ["Sr", 1.93, -1.97, -1.98], ["Sr", 1.89, -2.13, 1.89], ["Sr", -1.98, 2.0, -1.95], ["Sr", 1.9, 2.49, 1.41], ["Sr", -2.03, 2.02, 1.93], ["Sr", -2.05, -2.05, 1.94], ["Ti", 2.07, 0.77, 3.11], ["Ti", 3.85, -0.02, -0.04]]}}}, "notes": {"on all the methods": ["The perfect crystal gains by a distortion that a defect or a carrier set off in another calculation, so it is probably unstable at 0 K. These numbers count from the undistorted form, and a state whose cell has taken up that distortion comes out too low.", "Charges from +5 to +1 were calculated, in a supercell of 60 atoms whose images lie 9.6 Å apart. There, at one mean-value k-point, away from Γ, VASP relaxed 38 defect structures with PBEsol, and then, with r²SCAN, the best at each charge that the defect held. A relaxation stops, often at its first step in the second functional, once it is predicted to gain under 4 meV more in the first or 8 meV in the second (16 after its first step), and that gain is counted. One that runs out of steps may have up to 50 meV left. The size correction (after Kumagai and Oba) uses a static permittivity taken as over 200. In our DFT code's perturbation theory with r²SCAN a polar vibration is imaginary, at 91i cm⁻¹, so the crystal has no static permittivity of its own, and that vibration is taken as real and very soft. Of the structures in PBEsol, 24 began from random places, at charges of +5 and +3, and three of these came to no usable end. Where PBEsol left other forms near the best there, the lowest few were relaxed in r²SCAN too. Last, two in PBEsol began from the best structure of a nearby charge. That stage found no clearly lower state that is counted. After all that, three more structures were supplied, since other runs of ours suggested a lower state or a further stable charge. At +5, +4 and +3 there were three that we had reached by relaxations, at this charge or others, from a structure that a separate search of ours by DFT had found for the same defect in another supercell. Each was relaxed in r²SCAN in the first supercell and, if it was sound there, in the larger one, which decides. That lowered r²SCAN's own state by 1.34 eV at +5 and 1.22 eV at +3. At +4 it gave the only state that the defect holds by itself in r²SCAN. Each form that we had reached so was also tried in PBEsol at any nearby charge where it seemed promising, and only the best were supplied.", "But for what was supplied, only its likeliest places and some random ones were calculated, so a lower one may have been missed.", "A guest that takes a host atom's site, and leaves that atom between the others, can count as this defect too, but the search often misses such forms. The values aren't compared with those of the two as separate defects, which may cost less.", "Only the nearest neighbours are listed, so longer bonds may be left out.", "Every value leaves out spin–orbit coupling, which in r²SCAN narrows the host's gap by 0.02 eV (1%). It is strong in the 5d shell of Ta, so any level or spin that involves that shell is less sure.", "The host was relaxed with its symmetry kept. On a coarser k-mesh that both codes took, VASP's gap with the supercell's PAW files differs from our DFT code's in HSE06 by −0.077 eV (−2.3%), and in DD-RSH-CAM by −0.089 eV (−2.1%). The conduction-band bottom is set by our DFT code's gap, so depths below it from VASP's cells would change by as much against VASP's own.", "DD-RSH-CAM's share of exact exchange comes from the electronic permittivity in r²SCAN, and wasn't made self-consistent. Fitted to the screening in the random-phase approximation on r²SCAN's bands, its inverse range is 1.43 Å⁻¹.", "The search can still miss a lower structure. In 91 settled defects of a random sample, twelve further random starting structures at each charge that they held lowered the least energy at some Fermi level by over 0.1 eV in 11, in r²SCAN's first supercell. The median of those falls was 0.4 eV (17% of the gap), and the largest 1.9 eV. Counting unstable charges too, 27 of 424 states fell by over 0.1 eV. This record's values include no such further random structures.", "To scale any error here, 0.1 eV is 3% of this crystal's gap in HSE06. The tests and other runs of ours that the methods' notes cite mostly used earlier builds of the programs."], "on r²SCAN": ["Aligned by the mean electrostatic potential, HSE06's valence-band top lies 0.70 eV below r²SCAN's, and its conduction-band bottom 0.39 eV above r²SCAN's, whose gap is 2.24 eV with the supercell's settings. Unless it is said below, a deep level stays put while those edges move, so its depth changes by that edge's shift.", "With r²SCAN, VASP also relaxed the states that are stable or nearly so in a larger supercell, of 130 atoms whose images lie 12.4 Å apart, and corrected them likewise. That changed their energies by +0.18 eV at +5, −0.45 eV at +4 and −0.62 eV at +3. The results include those changes, while the structures are the first cell's. Any other charge takes the change of the nearest one that was repeated. Counting from the valence-band top, the first cell alone gave (+5/+4) not settled; (+4/+3) not settled; (+3/+2) not settled; (+2/+1) not settled; (+1/0) not settled. A still larger cell might move (+5/+4) and the formation energy by up to as much again, either way.", "The level (+4/+3) isn't given: a further electron may well be held like the one before it, but this method can't show how deeply. It isn't known whether the defect can turn negative.", "At a charge of +4, with one unpaired electron and 79% of the atoms' spin on two Ti, it has 6 O at 1.95 to 2.08 Å, and one Ti atom has moved 3.9 Å away from it. At a charge of +5, it has 6 O at 1.93 to 2.11 Å, and one Ti atom has moved 3.8 Å away from it.", "At a charge of +4 the defect can capture a hole from the valence-band top, which frees 2.89 eV. Its luminescence isn't settled, since its relaxation energy depends too much on the supercell. The atoms then move, by 1.5 amu^½ Å in mass-weighted distance. Any error in HSE06's gap passes into these energies.", "Where Ta has a partly filled d or f shell, its levels are less sure, since r²SCAN misplaces such a shell. At a charge of +5 the correction for the cell's size is 0.7 eV. It takes the charge as a point, and hasn't been tested here at so high a charge, so what rests on that state is less sure than usual.", "These further numbers aren't settled. By r²SCAN's own states, at +5, +4, +3 and +1, (+4/+3) lies 0.63 eV inside the conduction band. A carrier in a wide orbital is counted from its band edge there, and moves with it from r²SCAN to HSE06. The energy of so spread an electron depends on the cell. At its one k-point, the perfect crystal's lowest empty level lies 0.39 eV above the conduction-band bottom.", "Whether a charge more negative than +3 is stable isn't known, since that turns on an energy that this method can't give.", "These numbers aren't settled, and are only for information. With the Fermi level at the valence-band top, the formation energy came out at −4.86 eV or less at a charge of +3, −1.54 eV or less at +2, 1.79 eV or less at +1 and 5.12 eV or less at 0. A bound isn't a run's energy, but that of the next charge with a weakly bound carrier added.", "With the Fermi level less than 2.21 eV above the valence-band top its energy is below zero, so it would form until it had pushed the Fermi level back.", "The energy at a charge of +3 and the levels beside it aren't settled, since they turn on whether one of its orbitals shifts with a band edge from r²SCAN to HSE06. In such a compound of Ti, HSE06's gap may be too wide as well as too narrow, and the levels' depths err with it. The edges' error also passes into the formation energies of charged states, and of those with a shallow or localised carrier.", "The chemical potentials rest on energies at 0 K in r²SCAN, by our DFT code, of the elements, the host and any competing phases, each relaxed within its symmetry and searched for lower magnetic states in small cells. Those phases were picked from lists of known and predicted crystals by earlier calculations and learned potentials' estimates, so one may have been missed. Unmeasured cells that seem to be only the host with a little of the guest weren't counted.", "At a charge of +5 and +4 it has in effect taken one Ti's site in the first supercell, so the atom without a site is the host's."], "on HSE06": ["Our DFT code then relaxed the perfect cell and seven of the defect's structures in HSE06, on the same lattice. The perfect cell's atoms hardly moved. The valence-band top is the perfect cell's highest level, moved by HSE06's step from its k-point to the true top, and the gap of 3.3 eV is HSE06's by our DFT code.", "A carrier that is widely spread in r²SCAN isn't shown to be localised in the hybrid. Such an electron's level is less sure, and for interstitial 3d metals in Si has come out too shallow.", "At each structure's end our DFT code searched for a lower electronic state, with the net spin free. The atoms were held in that search, so it can miss a state that is lower only once they have moved. For the states that count it found none more than 0.03 eV lower.", "Last, this hybrid relaxed the defect straight from each supplied structure. At +5, +4 and +3 that gave the state that counts, whose gain on relaxing is from there.", "With r²SCAN, VASP also relaxed the states that are stable or nearly so in a larger supercell, of 130 atoms whose images lie 12.4 Å apart, and corrected them likewise. That changed their energies by +0.18 eV at +5, −0.45 eV at +4 and −0.62 eV at +3. HSE06 wasn't run in that cell, and its energies at those charges are given the same changes. A still larger cell might move a level by up to as much again, either way. Any other charge takes the change of the nearest one that was repeated.", "As the Fermi level rises through the gap, the defect's charge seems to go from +5 to +4, then +3, then +2, then +1, then 0. (+5/+4) lies 2.52 eV above the valence-band top and 0.81 eV below the conduction-band bottom. (+4/+3) lies 3.31 eV above the valence-band top and 0.02 eV below the conduction-band bottom. (+3/+2) isn't settled: at a charge of +2, its electron might trap itself in so polar a crystal, and no distortion that would trap it was calculated. (+2/+1) isn't settled: at a charge of +2, its electron might trap itself in so polar a crystal, and no distortion that would trap it was calculated. (+1/0) isn't settled: at a charge of +1, a further electron may well be held like the one before it, but this method can't show by how much. It isn't known whether the defect can turn negative.", "Counting from the valence-band top, the study from r²SCAN's energies, in the same gap, has (+5/+4) at 2.89 eV; (+4/+3) not settled; (+3/+2) not settled; (+2/+1) not settled; (+1/0) not settled. Not all of that study's levels are settled.", "At a charge of +3, it has 6 O at 1.95 to 2.06 Å, and one Ti atom has moved 3.9 Å away from it. At a charge of +4, with one unpaired electron and 76% of the atoms' spin on two Ti, it has 6 O at 1.94 to 2.08 Å, and one Ti atom has moved 3.8 Å away from it. At a charge of +5, it has 6 O at 1.93 to 2.11 Å, and one Ti atom has moved 3.8 Å away from it.", "The defect's own relaxation in HSE06 gained 0.06 eV at +5, 0.04 eV at +4, 0.10 eV at +3 and 0.10 eV at +1.", "At a charge of +4 the defect can capture a hole from the valence-band top, which frees 2.52 eV. Its luminescence isn't settled, since its relaxation energy depends too much on the supercell. The atoms then move, by 1.8 amu^½ Å in mass-weighted distance. Any error in HSE06's gap passes into these energies.", "Where Ta has a partly filled d or f shell, its levels are less sure, since its starting structures and spins come mostly from semilocal functionals, and a hybrid too can misplace such a shell. At a charge of +5 the correction for the cell's size is 0.1 eV. It takes the charge as a point, and hasn't been tested here at so high a charge, so what rests on that state is less sure than usual.", "In such a compound of Ti, HSE06's gap may be too wide as well as too narrow, and the levels' depths err with it.", "At a charge of +5, +4 and +3 it has in effect taken one Ti's site in the first supercell, so the atom without a site is the host's."], "on DD-RSH-CAM": ["Our DFT code then relaxed the perfect cell and seven of the defect's structures in DD-RSH-CAM, on the same lattice. The perfect cell's atoms hardly moved. The valence-band top is the perfect cell's highest level, moved by DD-RSH-CAM's step from its k-point to the true top, and the gap of 4.3 eV is DD-RSH-CAM's by our DFT code. DD-RSH-CAM's share of exact exchange falls from 100% at short range to 18% at long range, which is the inverse of the crystal's electronic permittivity, and is half way between at 0.3 Å. Where a band edge is made of d levels whose shell isn't full, DD-RSH-CAM's gap can be far too wide: by 1 to 3 eV in the monoxides from MnO to NiO (Liu et al., 2020, J. Phys.: Condens. Matter 32, 015502). In our tests it is 0.7 eV too wide in TiO₂, whose shell is empty, and in LiCoO₂, whose cobalt has no moment, it is 6.5 eV where HSE06 gives 4.2.", "A carrier that is widely spread in r²SCAN isn't shown to be localised in the hybrid. Such an electron's level is less sure, and for interstitial 3d metals in Si has come out too shallow.", "At each structure's end our DFT code searched for a lower electronic state, with the net spin free. The atoms were held in that search, so it can miss a state that is lower only once they have moved. At a charge of +3 the state that counts is that search's, with opposed moments and no net spin, and lies 0.27 eV below the state with no net spin from which the search began, which is part of its gain on relaxing.", "Last, this hybrid relaxed the defect straight from each supplied structure. At +5, +4 and +3 that gave the state that counts, whose gain on relaxing is from there.", "With r²SCAN, VASP also relaxed the states that are stable or nearly so in a larger supercell, of 130 atoms whose images lie 12.4 Å apart, and corrected them likewise. That changed their energies by +0.18 eV at +5, −0.45 eV at +4 and −0.62 eV at +3. DD-RSH-CAM wasn't run in that cell, and its energies at those charges are given the same changes. A still larger cell might move a level by up to as much again, either way. Any other charge takes the change of the nearest one that was repeated.", "As the Fermi level rises through the gap, the defect's charge seems to go from +5 to +4, then +3, then +2, then +1, then 0. (+5/+4) lies 3.02 eV above the valence-band top and 1.25 eV below the conduction-band bottom. (+4/+3) lies 3.82 eV above the valence-band top and 0.45 eV below the conduction-band bottom. (+3/+2) isn't settled: at a charge of +2, its electron might trap itself in so polar a crystal, and no distortion that would trap it was calculated. (+2/+1) isn't settled: at a charge of +2, its electron might trap itself in so polar a crystal, and no distortion that would trap it was calculated. (+1/0) isn't settled: at a charge of +1, a further electron may well be held like the one before it, but this method can't show by how much. It isn't known whether the defect can turn negative.", "Counting from the valence-band top, the study from r²SCAN's energies, in HSE06's gap of 3.3 eV, has (+5/+4) at 2.89 eV; (+4/+3) not settled; (+3/+2) not settled; (+2/+1) not settled; (+1/0) not settled. That puts (+5/+4) 0.44 eV below HSE06's conduction-band bottom. Not all of that study's levels are settled.", "At a charge of +3, it has 6 O at 1.94 to 2.05 Å, and one Ti atom has moved 3.8 Å away from it. At a charge of +4, with one unpaired electron and 78% of the atoms' spin on two Ti, it has 6 O at 1.94 to 2.09 Å, and one Ti atom has moved 3.8 Å away from it. At a charge of +5, it has 6 O at 1.92 to 2.12 Å, and one Ti atom has moved 3.8 Å away from it.", "The defect's own relaxation in DD-RSH-CAM gained 0.14 eV at +5, 0.09 eV at +4, 0.43 eV at +3 and 0.18 eV at +1.", "At a charge of +4 the defect can capture a hole from the valence-band top, which frees 3.02 eV. Its luminescence isn't settled, since its relaxation energy depends too much on the supercell. The atoms then move, by 1.9 amu^½ Å in mass-weighted distance. Any error in DD-RSH-CAM's gap passes into these energies.", "Where Ta has a partly filled d or f shell, its levels are less sure, since its starting structures and spins come mostly from semilocal functionals, and a hybrid too can misplace such a shell. At a charge of +5 the correction for the cell's size is 0.2 eV. It takes the charge as a point, and hasn't been tested here at so high a charge, so what rests on that state is less sure than usual.", "At a charge of +5, +4 and +3 it has in effect taken one Ti's site in the first supercell, so the atom without a site is the host's."]}, "run_times": ["HSE06 single point, with a search for lower states, in our DFT code (60 atoms): 207 s on 8 vCPUs (AMD EPYC).", "HSE06 relaxation, with a search for lower states, in our DFT code, 5 runs (60 to 61 atoms): 83 to 1,621 s each on 8 vCPUs (AMD EPYC, Intel Xeon).", "HSE06 band edges of the host in our DFT code (5 atoms): 6 s on 16 vCPUs (AMD EPYC).", "DD-RSH-CAM single point, with a search for lower states, in our DFT code (60 atoms): 386 s on 8 vCPUs (AMD EPYC).", "DD-RSH-CAM relaxation, with a search for lower states, in our DFT code, 5 runs (60 to 61 atoms): 120 to 5,997 s each on 8 vCPUs (AMD EPYC, Intel Xeon).", "DD-RSH-CAM band edges of the host in our DFT code (5 atoms): 7 s on 16 vCPUs (AMD EPYC).", "HSE06 relaxation, with a search for lower states, in our DFT code, 3 runs (61 atoms): 20 to 27 s each on one H100.", "HSE06 single point, with a search for lower states, in our DFT code (61 atoms): 11 s on one H100.", "DD-RSH-CAM relaxation, with a search for lower states, in our DFT code, 3 runs (61 atoms): 29 to 52 s each on one H100.", "DD-RSH-CAM single point, with a search for lower states, in our DFT code (61 atoms): 13 s on one H100.", "HSE06 single point of a reference in our DFT code (1 atoms): 27 s on 8 vCPUs (AMD EPYC).", "r²SCAN single point, with a search for lower states, in our DFT code, 3 runs (60 to 61 atoms): 43 to 106 s each on 8 vCPUs (AMD EPYC, AMD EPYC 9755).", "r²SCAN single point of a reference in our DFT code (1 atoms): 4 s on 8 vCPUs (AMD EPYC)."]}